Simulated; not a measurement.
{"formula": "Li2PbTeO6", "space_group": "Pnn2", "property": "refractive index and optical absorption", "method": {"name": "r²SCAN by independent particles, moved to HSE06's gap, without excitons, local fields, phonons or spin–orbit coupling", "program": "dft", "known_error": "In our tests on 54 crystals with direct gaps over 1.2 eV, it missed the refractive index measured below the gap by 3% on average, while Abbe numbers were about a quarter too high, and absorption near the edge was often only half the measured."}, "notes": ["If p, d or f levels of Pb and Te form a band edge, spin–orbit coupling mixes them, which can brighten a weak or forbidden transition, though not one that parity forbids, and can shrink the spread between polarisations.", "The onsets share the error of HSE06's gap. In our tests on 150 semiconductors to which it gave 1 to 4 eV, HSE06 missed the measured gap by 0.3 eV on average, and was up to about 1 eV too narrow in ionic ones.", "The remaining notes are on the crystal's structure and ground state.", "The gap in r²SCAN is typically 20 to 30% too narrow, by our tests."], "structure": {"cell": {"a": 4.988, "b": 5.292, "c": 8.76}, "sites": [["Li", "2a", 0, 0, 0], ["Li", "2b", 0, 0.5, 0.3741], ["Pb", "2a", 0, 0, 0.5888], ["Te", "2b", 0, 0.5, 0.7837], ["O", "4c", 0.2103, 0.3479, 0.6193], ["O", "4c", 0.2127, 0.8016, 0.7805], ["O", "4c", 0.2223, 0.3289, 0.9325]], "relaxed_in": "r²SCAN", "starting_structure": "a calculated one from the Open Quantum Materials Database"}, "values": {"refractive_index_at_long_wavelengths": 1.97, "electronic_permittivity": 3.88, "refractive_index_at_589_nm": 2.03, "refractive_index_at_589_nm_by_polarisation": {"along a": 1.98, "along b": 2.07, "along c": 2.03}, "birefringence_at_long_wavelengths": 0.089, "birefringence_at_589_nm": 0.091, "abbe_number": 22, "onset_of_direct_absorption_at_1_per_μm_eV": 3.62, "onset_above_band_gap_eV": 0.54, "onset_of_direct_absorption_at_10_per_μm_eV": 4.23, "direct_absorption_at_589_nm_per_μm": 0, "efficiency_of_an_ideal_solar_cell_0.5_μm_thick_by_direct_absorption_percent": 1.4}, "ground_state": {"method": "r²SCAN", "program": "dft", "energy_above_hull_meV_per_atom": 0, "magnetic_order": "none"}, "notes_on_the_results": {"notes": ["Every transition is moved up by 1.08 eV, which makes the least direct gap 3.11 eV, as in HSE06. The band gap in HSE06 is 3.08 eV, and without phonons nothing is absorbed between the two.", "The transition across r²SCAN's least direct gap, at Γ, is forbidden or nearly so: its Kane energy 2|p|²/m is under 0.01 eV. The first transition at that point whose mean Kane energy is 1 eV or more lies 0.76 eV higher.", "Direct absorption that is under 1 per μm, but can still matter in a thick piece, begins at the least direct gap of 3.11 eV.", "Some polarisation reaches 1 per μm at 3.34 eV, and at 3.67 eV all of them do, a spread of 0.33 eV. By axis, it is first reached at 3.34 eV along a, 3.66 eV along b and 3.67 eV along c.", "Up to 10 eV, the mean ε₂, smoothed by 0.1 eV, has peaks of 2.8 at 5.2 eV and 3.5 at 6.8 eV.", "Sunlight (AM1.5G) offers 1.4 mA/cm² above the band gap of 3.08 eV, of which a film 500 nm thick on a mirror, with no reflection at its front, absorbs 0.5. With only the radiative loss of a perfect absorber with that gap, a film's efficiency would be 1.4%."]}, "run_times": {"this_property": ["HSE06 single point with band energies (20 atoms, 75 k-points, bands at 7 k-points): 24 s on 16 vCPUs (AMD EPYC 9R45).", "r²SCAN single point with independent-particle optics (20 atoms, 72 k-points, 126 bands, k·p interpolation between the k-points): 81 s on 4 vCPUs (AMD EPYC).", "r²SCAN single point with independent-particle optics (20 atoms, 72 k-points, 1 k-point for the optics, 28 empty bands): 33 s on 4 vCPUs (AMD EPYC).", "Together these used 14 vCPU-minutes."]}}